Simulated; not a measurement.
{"formula": "AcFeSbO6", "space_group": "P-31c", "property": "relaxed structure and formation energy", "method": {"name": "r²SCAN+U (U = 2.5 eV on Fe)", "program": "dft", "known_error": "On oxides and halides with a U in our tests, it missed measured formation enthalpies by 0.03 eV per atom and volumes by 1% on average."}, "notes": ["A learned potential took the relaxation's first steps, and DFT finished it. No distortion of lower symmetry was looked for, except any that an order of spins or orbitals brings, so the crystal may be unstable against one.", "The values with spin–orbit coupling rest on a further run, with no atom moved and the spins started along c. All the others leave it out.", "The hull is built from a list of measured and predicted phases of these elements, in the same method. Most of those were relaxed by a learned potential and then loosely by DFT, which in a few left the potential's cell as it was.", "The energies of the metals with a U, and of O₂, F₂ and Cl₂, each have a shift that is fitted to measured formation enthalpies.", "Our list of phases has no other structure of this formula, so none was compared.", "Actinium has no stable isotope, so this crystal is radioactive.", "In our tests on oxides, the gap in r²SCAN with a U missed measured ones by 0.5 eV on average, and was about as often too wide as too narrow.", "r²SCAN+U can choose the wrong magnetic order, or give one to a crystal that really has none."], "caution": "Some of these results are doubtful; see the notes after them.", "structure": {"cell": {"a": 5.207, "c": 10.797}, "sites": [["Fe", "2c", "1/3", "2/3", 0.25], ["Ac", "2b", 0, 0, 0], ["Sb", "2d", "2/3", "1/3", 0.25], ["O", "12i", 0.0044, 0.3826, 0.1474]], "relaxed_in": "r²SCAN+U (U = 2.5 eV on Fe)", "before_relaxation": {"source": "a calculated one from the Alexandria database", "space_group": "P-31c", "cell": {"a": 5.211, "c": 10.801}, "sites": [["Fe", "2c", "1/3", "2/3", 0.25], ["Ac", "2b", 0, 0, 0], ["Sb", "2d", "2/3", "1/3", 0.25], ["O", "12i", 0.0112, 0.3866, 0.1472]]}}, "values": {"formation_energy_eV_per_atom": -2.232, "energy_above_hull_meV_per_atom": 37, "band_gap_eV": 0.32, "gap_is_direct": false, "least_direct_gap_eV": 0.4, "density_g_per_cm3": 6.56, "volume_Å3_per_atom": 14.08, "magnetic_order": "ferromagnetic", "kind_of_order_is_decided_in_this_method": true, "net_moment_μB_per_formula_unit": 4.0, "formation_energy_with_spin_orbit_eV_per_atom": -2.226, "band_gap_with_spin_orbit_eV": 0.31, "dimensions_of_bonding": 3, "is_polar": false, "nearest_neighbours_Å": {"Fe–O": 1.95, "Sb–O": 1.98, "Ac–O": 2.54}, "neighbours": {"Fe": "6 O at 1.95 Å [FeO₆ octahedron, angles 81 to 98°]", "Ac": "6 O at 2.54 Å [AcO₆ octahedron, angles 85 to 95°]", "Sb": "6 O at 1.98 Å [SbO₆ octahedron, angles 80 to 98°]", "O": "1 Fe at 1.95 Å, 1 Sb at 1.98 Å (Fe–O–Sb 100°) and 1 Ac at 2.54 Å"}, "shortest_distances_of_other_pairs_Å": {"Fe–Sb": 3.01}, "lowest_mixture_of_other_formulas": [{"formula": "AcSbO4", "space_group": "P2_1/c", "share_of_atoms": 0.667, "formation_energy_eV_per_atom": -2.694, "structure_is_by_analogy": true}, {"formula": "Fe2O3", "space_group": "R-3c", "share_of_atoms": 0.278, "formation_energy_eV_per_atom": -1.703, "structure_is_from": "the Materials Project"}, {"formula": "O2", "share_of_atoms": 0.056}], "energy_above_that_mixture_meV_per_atom": 37}, "notes_on_the_results": {"notes": ["Through its 6 O, Fe shares edges with 3 Sb, and corners with 6 Ac. Through its 6 O, Ac shares corners with 6 Fe and 6 Sb. Through its 6 O, Sb shares edges with 3 Fe, and corners with 6 Ac.", "The formation energy is relative to Fe's fitted energy, fcc Ac, rhombohedral Sb and O₂'s fitted energy.", "A distortion to a lower symmetry strains the crystal by up to 2.7% and shifts atoms by up to 0.10 Å, which is averaged out in the structure that is given. Before that averaging, Fe has 6 O (2 at 1.88, 2 at 1.90 and 2 at 2.08 Å).", "Occupations of the d shells' natural orbitals, out of 1 for each spin, with U = 2.5 eV on Fe: Fe, majority 1.00 × 2, 0.99 × 2, 0.73 and minority 0.37, 0.31, 0.15, 0.13, 0.11.", "The electrons with a U may settle in several states, and this is the lowest that a search found in this cell.", "The band gap is indirect, from Γ to M. Both edges of the gap belong to the majority spin. The least direct gap within one spin lies at M.", "Spin–orbit coupling changes the gap by at most a third, and on average narrows the direct gaps by under a third of the least one, so the bands are taken not to be inverted by it."]}, "run_times": {"relaxation_and_ground_state": ["The learned potential PET-OMat, first guess at the structure, which DFT may not use (18 atoms): 9 s on 4 vCPUs (Intel Xeon).", "r²SCAN+U single point, 27 runs (18 atoms): from 12 s (75 k-points, light settings) to 2.3 min (40 k-points, spin-polarised) on 4 vCPUs, summing to 28 min.", "r²SCAN+U single point, 30 runs (spin-polarised): from 9 s (18 atoms, 75 k-points, light settings) to 2.4 min (36 atoms, 80 k-points) on 16 vCPUs, summing to 20 min.", "r²SCAN+U search for the lowest filling of the orbitals, 4 runs (18 atoms, 12 k-points, spin-polarised, light settings): 29 s to 2.0 min each on 4 vCPUs, summing to 3.6 min.", "r²SCAN+U relaxation, 6 runs (18 atoms, spin-polarised): from 56 s (196 k-points, 5 steps) to 9.3 min (147 k-points, 18 steps) on 16 vCPUs, summing to 18 min.", "r²SCAN+U single point with band energies, 3 runs (18 atoms, spin-polarised): from 19 s (147 k-points, bands at 10 k-points) to 94 s (147 k-points, bands at 152 k-points) on 16 vCPUs, summing to 2.2 min.", "r²SCAN+U+SOC single point with band energies, 2 runs (18 atoms, 50 k-points): 1.9 min (bands at 15 k-points) and 8.8 min (with a search for the band edges over many further k-points) on 16 vCPUs (AMD EPYC).", "Together these used 16 vCPU-hours."]}}